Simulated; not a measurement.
{"formula": "Cu9Ta16O48", "space_group": "Fmmm", "property": "electric field gradients and quadrupole couplings", "method": {"name": "r²SCAN+U (U = 3 eV on Cu)", "program": "dft", "known_error": "In our tests on 74 crystals, none a known magnet or with a U, 83 quadrupole couplings lay typically 10% from the measured ones, but small ones can be far off, and in four salts with nearly degenerate d orbitals Fe's Mössbauer splittings were mostly 1.6 to 3 times too large."}, "notes": ["The gradients are for atoms at rest. Vzz is the tensor's principal value of largest size. A coupling is the size of eQVzz/h, for the isotope's tabulated quadrupole moment Q (Stone, IAEA, INDC(NDS)-0833, 2021). A site's number counts its element's sites in the structure's order.", "Spin–orbit coupling is left out, which can move the gradients at and beside Ta. In our tests it moved some heavy elements' by next to nothing, and Bi's in Bi₂Se₃ by over half.", "The gradients are those of the magnetic state, whose order, uneven filling of the orbitals or slight distortion can give a site a gradient or an asymmetry that the structure's symmetry forbids. Where it makes a site's atoms differ, the largest is given. An NQR line leaves out the hyperfine field of that order, which would split it.", "The remaining notes are on the crystal's structure and ground state.", "r²SCAN+U can choose the wrong magnetic order, or give one to a crystal that really has none."], "caution": "Some of these results are doubtful; see the notes after them.", "values": {"sites": {"Cu1": {"Vzz_1e21_V_per_m2": -9.24, "asymmetry": 0.02, "Vzz_axis": "along b", "isotope": "63Cu", "quadrupole_coupling_size_MHz": 49.1, "highest_NQR_line_MHz": 24.6}, "Cu2": {"Vzz_1e21_V_per_m2": -8.74, "asymmetry": 0.02, "Vzz_axis": "along c", "isotope": "63Cu", "quadrupole_coupling_size_MHz": 46.5, "highest_NQR_line_MHz": 23.2}, "Cu3": {"Vzz_1e21_V_per_m2": -8.46, "asymmetry": 0.0, "Vzz_axis": "along b", "isotope": "63Cu", "quadrupole_coupling_size_MHz": 45.0, "highest_NQR_line_MHz": 22.5}, "Cu4": {"Vzz_1e21_V_per_m2": -13.0, "asymmetry": 0.02, "Vzz_axis": "along a", "isotope": "63Cu", "quadrupole_coupling_size_MHz": 69.3, "highest_NQR_line_MHz": 34.6}, "Cu5": {"Vzz_1e21_V_per_m2": -0.24, "asymmetry": 0.75, "Vzz_axis": "along b", "isotope": "63Cu", "quadrupole_coupling_size_MHz": 1.27, "highest_NQR_line_MHz": 0.695}, "Ta1": {"Vzz_1e21_V_per_m2": 8.22, "asymmetry": 0.64, "isotope": "181Ta", "quadrupole_coupling_size_MHz": 630, "highest_NQR_line_MHz": 129}, "Ta2": {"Vzz_1e21_V_per_m2": -9.82, "asymmetry": 0.7, "isotope": "181Ta", "quadrupole_coupling_size_MHz": 753, "highest_NQR_line_MHz": 153}, "O1": {"Vzz_1e21_V_per_m2": 0.77, "asymmetry": 0.77, "isotope": "17O", "quadrupole_coupling_size_MHz": 0.475, "highest_NQR_line_MHz": 0.131}, "O2": {"Vzz_1e21_V_per_m2": -1.05, "asymmetry": 0.76, "isotope": "17O", "quadrupole_coupling_size_MHz": 0.652, "highest_NQR_line_MHz": 0.179}, "O3": {"Vzz_1e21_V_per_m2": -4.59, "asymmetry": 0.61, "isotope": "17O", "quadrupole_coupling_size_MHz": 2.84, "highest_NQR_line_MHz": 0.801}, "O4": {"Vzz_1e21_V_per_m2": -1.44, "asymmetry": 0.63, "isotope": "17O", "quadrupole_coupling_size_MHz": 0.891, "highest_NQR_line_MHz": 0.251}, "O5": {"Vzz_1e21_V_per_m2": -3.42, "asymmetry": 0.59, "isotope": "17O", "quadrupole_coupling_size_MHz": 2.12, "highest_NQR_line_MHz": 0.599}, "O6": {"Vzz_1e21_V_per_m2": -3.78, "asymmetry": 0.5, "isotope": "17O", "quadrupole_coupling_size_MHz": 2.34, "highest_NQR_line_MHz": 0.672}, "O7": {"Vzz_1e21_V_per_m2": -3.74, "asymmetry": 0.61, "isotope": "17O", "quadrupole_coupling_size_MHz": 2.32, "highest_NQR_line_MHz": 0.653}, "O8": {"Vzz_1e21_V_per_m2": -4.08, "asymmetry": 0.65, "isotope": "17O", "quadrupole_coupling_size_MHz": 2.52, "highest_NQR_line_MHz": 0.707}, "O9": {"Vzz_1e21_V_per_m2": -3.95, "asymmetry": 0.75, "isotope": "17O", "quadrupole_coupling_size_MHz": 2.44, "highest_NQR_line_MHz": 0.674}}}, "structure": {"cell": {"a": 15.057, "b": 15.073, "c": 15.076}, "sites": [["Cu", "4a", 0, 0, 0], ["Cu", "8d", 0.25, 0, 0.25], ["Cu", "8f", 0.25, 0.25, 0.25], ["Cu", "8g", 0.2482, 0, 0], ["Cu", "8h", 0, 0.2505, 0], ["Ta", "32p", 0.1219, 0.1233, 0.3757], ["Ta", "32p", 0.1238, 0.1272, 0.1259], ["O", "16m", 0, 0.146, 0.1516], ["O", "16m", 0, 0.1474, 0.3475], ["O", "16n", 0.0944, 0, 0.0934], ["O", "16n", 0.1, 0, 0.3976], ["O", "16o", 0.0988, 0.1586, 0], ["O", "16o", 0.0994, 0.3425, 0], ["O", "32p", 0.1561, 0.0931, 0.2494], ["O", "32p", 0.1584, 0.2497, 0.3453], ["O", "32p", 0.2493, 0.0946, 0.0914]], "relaxed_in": "r²SCAN+U (U = 3 eV on Cu)", "starting_structure": "a calculated one from the Materials Project"}, "ground_state": {"method": "r²SCAN+U", "program": "dft", "energy_above_hull_meV_per_atom": 5, "magnetic_order": "ferromagnetic", "kind_of_order_is_decided_in_this_method": false}, "notes_on_the_results": {"notes": ["At Cu5, a coarser mesh of k-points changes the gradient by 13%.", "By Löwdin's projections, Cu1's d orbitals hold 9.35 electrons, and dxy + dx²−y² − (dxz + dyz)/2 − dz² is −0.58, with z along the axis of Vzz; Cu2's d orbitals hold 9.37 electrons, and dxy + dx²−y² − (dxz + dyz)/2 − dz² is −0.55, with z along the axis of Vzz; Cu4's d orbitals hold 9.27 electrons, and dxy + dx²−y² − (dxz + dyz)/2 − dz² is −0.66, with z along the axis of Vzz. These counts move charge from anions to cations, so they compare only between sites with like neighbours, and to about 0.03 electron. A positive imbalance makes Vzz more positive, but uneven p orbitals, which aren't counted, often outweigh it.", "At Ta1, Ta2, O1, O2, O3, O4, O5, O6, O7, O8 and O9, a coarser mesh of k-points may change the gradient by up to a quarter, or by 0.04 × 10²¹ V/m² where it is small.", "The remaining notes are on the crystal's structure and ground state.", "The magnetic order is undecided, since the lowest states are too close to rank with confidence.", "The electrons with a U may settle in several states, and this is the lowest that a search found in this cell.", "The ground state's Fermi level lies about 0.4 eV above a gap of about 1.1 eV, with 2 electrons between them for every 73 atoms, and about 0.5 eV below a gap of about 0.8 eV, with 7 holes between them for every 73 atoms.", "The crystal comes out as a metal with its U, which suits insulators: a U favours moments, and an order of charges or orbitals that would open a gap can be missed."]}, "run_times": {"this_property": ["r²SCAN+U single point with electric field gradients, 2 runs (73 atoms, spin-polarised): 5.6 min (4×4×4 k-mesh) and 10 min (5×5×5 k-mesh) on 16 vCPUs.", "r²SCAN+U single point (73 atoms, 128 k-points, spin-polarised): 4.5 min on 32 vCPUs (AMD EPYC).", "Together these used 6.7 vCPU-hours."]}}